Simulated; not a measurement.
{"film": "NbSi2", "face": "NbSi₂(10-12)", "precursor": "NbCp(CO)4", "co_reactants": ["SiHCl3", "H2"], "abbreviations": {"CpH": "cyclopentadiene, C5H6", "Cp": "cyclopentadienyl, C5H5"}, "about": "A calculated cycle of thermal atomic layer deposition (ALD), in growth on one face of the film itself, so it says nothing of nucleation on another material. Its values are calculated, and use a measurement only where they say so. The precursor and the process may never have been tried, and volatility wasn't calculated. * marks an adsorbed species, (g) a gas and (s) a solid. Formulas show which atoms are joined, and no multiple bonds.", "caveat": "In rev-vdW-DF2's tests of this slab with Cl, CO and an adatom, a finer k-mesh than the energies' moved an energy of adsorption by up to 0.006 eV (0.5%), a wider cell (where the site was the same) by 0.01 eV (1.0%), and more held layers by 0.03 eV (2.5%), where the percentages are of those energies' mean size.", "series": ["Thermal ALD on NbSi₂(10-12) with SiHCl3 and then H2, in which the metal's precursor changes", "Thermal ALD on NbSi₂(10-12) from NbCp(CO)4, in which the co-reactant changes", "Thermal ALD from NbCp(CO)4 and SiHCl3 and then H2, in which the film or its face changes"], "conditions": "NbCp(CO)4 at 10 Pa for 2 s, then SiHCl3 at 100 Pa for 10 s, then H2 at 100 Pa for 10 s, each followed by 5 s in vacuum.", "method": {"slab": "The slab was cut from the crystal at rev-vdW-DF2's lattice (a = 4.810, c = 6.607 Å), and is 7.6 Å thick, with its lowest 52% of atoms held and Si outermost. In rev-vdW-DF2 it had the lowest surface energy, by only 1 to 3%, of 24 endings of 6 low-index faces that aren't polar, each in its smallest cell, at chemical potentials midway between those of the film's equilibria with its two neighbouring solids.", "dft": "Plane-wave PAW DFT in our DFT code. Each adsorbed fragment and each step was calculated alone on a slab about 11 to 14 Å wide. Learned potentials proposed poses and paths, and rev-vdW-DF2 gave the structures and the adsorbates' harmonic vibrations. r²SCAN+rVV10, optB88-vdW and RPBE are single points on those. optB88-vdW is close kin to rev-vdW-DF2, so their agreement shows little. RPBE has no dispersion, and can leave a molecule unbound on those structures, which acts as a false barrier to its landing, so its kinetics means little for bulky precursors.", "network": "The steps were listed by rule: the loss of each ligand, the scissions of small fragments, chosen transfers of H and of ligands, and the ways to volatile products. A step outside that list may be faster. A metal complex or silane that any of our cycles doses is taken only in the pose in which it lands, even where a step makes it on the face. Some have a form that is lower by 0.2 to about 2 eV, so such a step can be far too slow. A larger ligand breaks down only by the one or two routes that a rough search with the learned potential PET-MAD found easiest, and takes H in one order. That choice matters: for one Ru precursor, adding other cycles' carbon fragments cut the growth 7 to 600 times, and the precursor's own deposition thousands of times.", "rates": "Harmonic transition-state theory, on the adsorbates' own modes less a saddle's lowest, with those under 50 cm⁻¹ raised to that, and ideal gases with their full entropy. There's no tunnelling, and equivalent paths count once. Diffusion and a molecule's landing in its adsorbed state are assumed to have no barrier. An atom joins or leaves a solid, with no barrier, as a bare adatom. On a flat face a lone one usually lies well above the solid, so the last ligand may leave more easily at a real step or island. A metal atom can also do so with one of the face's O, as at a kink, and in a further run with one halogen. Either can give etching, which may or may not be real. Where DFT's layers of a compound film's own elements, or of Al or Zn, gather into islands, atoms also pass straight between those and the solids, which can speed etching as well as growth, though a step's values are a lone adatom's. Other atoms first have to leave theirs.", "simulation": "Our own mean-field rate equations, with 15 sites a nm² and nothing fitted to measurements, ran from the clean face for up to 100 cycles. Residues can go on building up for thousands, so even a growth that isn't marked as still changing may later fall, or stop. By-products never return, one with a metal, Si or B but no C or H leaves no faster than its vapour pressure in that functional allows (where it isn't also a reactant, and the calculated solids and 100 Pa of O2 can make it up; RPBE's is often many powers of ten above the others', and can give false etching), and the face keeps its structure. In a cycle, residues stay on top and block the face, and a solid that their chemical potentials favour is only noted. The precursor was also run by itself, on the steps that all its cycles on this face share, and once more with its metal's carbides, nitrides, oxides and phosphides free to grow and one atomic layer of the film within reach. Any carbon of its own can also become graphite, with no barrier, in a third such run, and in no other. In those three its own O, and its N except on a nitride, are crowded as its other fragments are. No other solid has a surface of its own, so the model can miss the growth of an oxide that ends a real window. The cycles ended sooner only where they repeated exactly, or were very slow to integrate. Any others are marked as still changing if their deposit varied by over 5% plus 0.005 atoms a nm² in the last 30, unless they swing. A swing's mean can depend on the time steps. The metal and each calculated compound of the film's two elements can grow, with no barrier to nucleation or to mixing, though a bare metal atom reaches a compound only through its pure solid, and one atomic layer of the earlier film can react in each cycle, or in the whole of a reactant's run by itself. Many windows rest on that depth. Si or B that nothing takes up stays adsorbed, so its dose limits itself by assumption. Bare foreign adatoms that are under 1e-20 a site name no solid, unless the face also holds islands of them, or bare carbon chains.", "crowding": "A fragment's binding weakens as in DFT's layers of it, or of one with the same two or more atoms other than H, and steeply beyond the densest, which a small cell can make too sharp for a large ligand. Any other, and NH3, is raised by the layer's spreading pressure times its van der Waals footprint, and if it's volatile by at most its binding. Any attraction in DFT's layers is left out, unless single atoms gather into islands. A gas with a calculated vapour pressure counts as volatile above 1e-4 Pa, a sharp switch that can itself start or stop the growth. Only this cycle's own layers lend their curves, so another cycle on this face may crowd the same fragment differently. A molecule that may lie on top of the layer takes almost no room, so one that evaporates slowly can pile up past a layer. A metal complex's saddle is raised as its reactants are, and any other by the mean of its two sides. There are no hydrogen bonds between unlike species, so NH3 and H2O are hindered too much. In 5678 of our rev-vdW-DF2 calculations of a fragment or a saddle in a layer of another, made after this rule was chosen, the mean rise was 0.52 eV, and 0.80 eV by this rule, whose mean error was 0.50 eV (77% of the rises' mean size). 40% of those layers were of O, CO, Cl or F, and 75% on pure metals. A full layer can jam, since a step's products need their whole size in it, which can give a false lack of growth. Growth can be very sensitive to those sizes: making one residue 7% smaller cut one cycle's a hundredfold, and giving fragments that differ only in H their own sizes, in place of one, moved some onsets by over 200 K, in several functionals alike. The model also assumes that H crowds only H, that bare metal atoms crowd only each other, that a co-reactant's own O, N, halogen, Si, B, Al or Zn species crowd only each other (but for O beside a halide or oxide precursor), and that all the rest crowd each other. In DFT's layers those groups do crowd each other. The assumption stands in for a real layer's defects and for reactions on top of it, so the groups' amounts can add up to more than a real face holds. One further run has a single group. Where a layer was calculated in two cells, and its lone fragment binds more strongly in the wider one than in the narrower, that gain is left out, as is any smaller repulsion."}, "checks_against_measurements": ["This model missed our pass mark against published processes (70% of each outcome right, and temperatures within 50 K, better than guessing their median and 75% in order). So did an earlier version, whose cases guided its changes. It ran at its own doses, on flat faces, and is fitted to no case, but wasn't built blind to any. Growth counted, self-limited or not, at any temperature that the paper tried, unless one foreign solid stayed favoured. The figures are rev-vdW-DF2's. Its new cases are too few for a pass. Of 6 processes that grew the metal, it grew it in 3, but all of those are just old cases with one more dose. In 6 that grew an oxide or a nitride, it grew no metal, but nothing else either. For 7 precursors, its temperatures of decomposition were a mean 219 K from the published ones (42% of the absolute temperature; +162 K with its sign), or 120 K (23%; +40 K) if their carbon can become graphite, against 85 K for guessing their median. Many of the published ones are only upper bounds, and one is disputed. On the old cases, which are no test of the changes, it grew the metal in 19 of the 24 that did (RPBE in 4, and rev-vdW-DF2 in 2 if every adsorbate crowds every other), and wrongly in 3 of the 11 that didn't. It was off by 78 K (16%; +58 K) in 18 lowest reported temperatures of growth, against 47 K for guessing, and by 267 K (50%; +255 K) in 8 of decomposition, or 126 K (24%; +37 K) with graphite, against 86 K. Temperatures outside 50 to 650 °C count as those ends, and without graphite 9 of the 15 precursors didn't decompose below 650 °C. Most of the processes that grew the metal burn the ligands of Ru, Rh or Ir, and none confirms the model's growth from a chloride, or of a silicide or an aluminide.", "Against the tabulated enthalpies of 26 whole reactions of 12 precursors (halides, carbonyls and RuO₄), for each molecule of precursor, the mean absolute error was 1.57 eV (47% of the mean size) in rev-vdW-DF2, 1.59 (47%) in r²SCAN+rVV10, 1.94 (57%) in optB88-vdW and 1.76 (52%) in RPBE. Every one was too far uphill in every method, so the methods' spread doesn't show this error. VASP repeated three of them in all but RPBE, and was a further 0.05 to 0.36 eV uphill (2% to 13% of the error). In rev-vdW-DF2, 93 differences between them of over 0.3 eV (5.1 on average) were 15% off, and 95% had the right sign. So rev-vdW-DF2 missed our pass mark (0.5 eV and 15%). For 3 that burn two precursors' ligands, the mean absolute error was 5.53 eV (8.9% of the mean size) in rev-vdW-DF2, 4.46 (7.1%) in r²SCAN+rVV10, 5.67 (9.1%) in optB88-vdW and 4.88 (7.8%) in RPBE. So rev-vdW-DF2 missed our pass mark (the same).", "Against 15 barriers of small molecules on Ru, Rh, Ir and NiAl, derived from measurements (three are those of functionals that match molecular beams, one of them RPBE), the mean absolute error was 0.41 eV (46% of the mean size) in rev-vdW-DF2, 0.50 (55%) in r²SCAN+rVV10, 0.35 (39%) in optB88-vdW and 0.16 (18%) in RPBE. On average rev-vdW-DF2 put the 7 from the gas 0.56 eV (77%) too low, the 5 splittings on the surface 0.29 eV (31%) too low and the 3 recombinations 0.28 eV (22%) too high. In rev-vdW-DF2, 29 differences between them of over 0.2 eV (0.87 on average) were 58% off, and 86% had the right sign. So rev-vdW-DF2 missed our pass mark (0.2 eV and 25%, with differences under 50% off and 85% right in sign). RPBE met it. Trends between faces are barely tested. No measured case had a halogen, a precursor or a large ligand, or was on Mo or a silicide.", "Against 9 binding energies of H, O and small molecules on Ru, Rh and Ir, derived from measurements, the mean absolute error was 0.33 eV (29% of the mean size) in rev-vdW-DF2, 0.49 (43%) in r²SCAN+rVV10, 0.33 (29%) in optB88-vdW and 0.29 (25%) in RPBE. In rev-vdW-DF2, all of them were too strong. RPBE's error is mostly that of NH₃ and two alkanes, which it binds too weakly or not at all. In rev-vdW-DF2, 7 differences between them of over 0.2 eV (0.61 on average) were 25% off, and 100% had the right sign. So rev-vdW-DF2 missed our pass mark (0.2 eV and 25%, with differences under 50% off and 85% right in sign). Trends between faces are barely tested. No measured case had a halogen, a precursor or a large ligand, or was on Mo or a compound."], "this_network": {"fragments": 104, "steps": {"with a saddle": 141, "with no saddle on their lowest proposed path": 2, "with an estimated top": 3, "dropped, since a fragment of theirs falls apart by itself": 1}, "layers": 18}, "how_steps_are_given": "Each functional's list is the reaction energy and the barrier (electronic, in eV), and log10 of the rate constant per second at 200, 300 and 400 °C. All are for the bare face, and count from reactants that lie apart, so crowding changes them. A rate is the constant times each reactant's coverage, and a landing's is for one site at its dose's pressure. The bonds and the prefactor are rev-vdW-DF2's, and the prefactor goes with the electronic barrier at 300 °C. The lists of fastest steps rank only scissions, chosen transfers and desorption, and not additions or most other reverse steps, which may be faster.", "cycle": {"simulation": "rev-vdW-DF2's at 400 °C", "outcome": "etching, with solid NbC favoured", "route": "A closed route for one unit of film, which doesn't run at any useful rate. It's pieced together from the commonest steps in any of that simulation's cycles, with a preference for taking up a co-reactant and for ordinary by-products.", "net": {"reaction": "NbCp(CO)4(g) + 2 SiHCl3(g) + 17/6 H2(g) → NbSi2(s) + 5/3 CH3CCH(g) + 4 CO(g) + 6 HCl(g)", "electronic energy, and free energy at 200, 300 and 400 °C with each gas at 1 bar, in eV": {"rev-vdW-DF2": [8.94, 4.47, 3.58, 2.71], "r²SCAN+rVV10": [9.42, 4.94, 4.06, 3.18], "optB88-vdW": [9.39, 4.92, 4.03, 3.16], "RPBE": [7.92, 3.45, 2.56, 1.69]}, "agreement": "The functionals agree on the sign at 300 °C, where they differ by up to 1.50 eV, or 42% of its mean size.", "by_other_methods": {"about": "Enthalpy at 298 K, partly from measurement. The gases and the solid's free atoms are in each method, in Gaussians, with rev-vdW-DF2's vibrations. The atoms condense by their elements' measured enthalpies of sublimation (CRC Handbook, 2000), and a compound forms from its elements in rev-vdW-DF2. It has no spin–orbit coupling, whose lowering of a heavy atom would put deposition further downhill. No rate or simulation uses it. Against the tabulated enthalpies of 12 reductions of gaseous halides and oxides by H₂, the mean absolute error was 0.46 eV (20% of the mean size) in ωB97M-V, 0.55 (23%) in ωB97M(2) and 0.35 (15%) in CCSD(T). So ωB97M-V missed our pass mark (0.5 eV and 15%). On the 26 reactions by which the slabs' methods were checked, the mean absolute error was 0.72 eV (21% of the mean size) in ωB97M-V, 0.85 (25%) in ωB97M(2) and 0.32 (9.4%) in CCSD(T). On the 3 that burn ligands, the mean absolute error was 1.68 eV (2.7% of the mean size) in ωB97M-V, 1.68 (2.7%) in ωB97M(2) and 0.32 (2.1%) in CCSD(T) (on the 1 that gave a value). No scored case had Rh or Ir.", "enthalpy_at_25_°C_eV": {"CCSD(T)": 6.79, "ωB97M-V": 6.68, "ωB97M(2)": 7.17}}}, "doses": [{"dose": "NbCp(CO)4", "sum": "NbCp(CO)4(g) → Nb(cyclo[CCHCHCHCH])* + 4 CO(g) + 1/2 H2(g)", "steps": [{"step": "NbCp(CO)4(g) → NbCp(CO)4*", "rev-vdW-DF2": [-1.59, 0.0, 3.7, 3.6, 3.6], "r²SCAN+rVV10": [-1.74, 0.0, 3.7, 3.6, 3.6], "optB88-vdW": [-1.5, 0.0, 3.7, 3.6, 3.6], "RPBE": [0.58, 0.58, -9.5, -8.3, -7.4]}, {"step": "NbCp(CO)4* → NbCp(CO)3* + CO*", "rev-vdW-DF2": [-1.4, 0.34, 9.6, 10.2, 10.7], "r²SCAN+rVV10": [-1.46, 0.41, 8.8, 9.6, 10.1], "optB88-vdW": [-1.44, 0.34, 9.7, 10.3, 10.7], "RPBE": [-1.5, 0.34, 9.6, 10.2, 10.7], "bonds_at_the_saddle": "Nb–C 2.87 Å", "log10_prefactor": 13.2}, {"step": "NbCp(CO)3* → NbCp(CO)2* + CO*", "rev-vdW-DF2": [-0.62, 0.45, 8.9, 9.7, 10.2], "r²SCAN+rVV10": [-0.75, 0.46, 8.8, 9.6, 10.2], "optB88-vdW": [-0.55, 0.5, 8.3, 9.2, 9.8], "RPBE": [-0.55, 0.32, 10.3, 10.8, 11.2], "bonds_at_the_saddle": "Nb–O 3.18 Å", "log10_prefactor": 13.6}, {"step": "NbCp(CO)2* → NbCp(CO)* + CO*", "rev-vdW-DF2": [-0.51, 0.34, 9.1, 9.8, 10.2], "r²SCAN+rVV10": [-0.44, 0.44, 8.1, 8.9, 9.5], "optB88-vdW": [-0.52, 0.43, 8.1, 9.0, 9.5], "RPBE": [-0.46, 0.51, 7.4, 8.3, 9.0], "bonds_at_the_saddle": "Nb–C 2.37 Å", "log10_prefactor": 12.8}, {"step": "NbCp(CO)* → Nb(Cp)* + CO*", "note": "Its lowest proposed path had no saddle. Any further barrier is the height of a pose on that path over the lowest one.", "rev-vdW-DF2": [-0.18, 0.31, 10.2, 10.8, 11.3], "r²SCAN+rVV10": [-0.2, 0.31, 10.3, 10.9, 11.3], "optB88-vdW": [-0.08, 0.36, 9.7, 10.4, 10.9], "RPBE": [-0.82, 0.0, 13.0, 13.1, 13.1], "log10_prefactor": 13.6}, {"step": "Nb(Cp)* → Nb(cyclo[CCHCHCHCH])* + H*", "rev-vdW-DF2": [0.16, 1.55, -2.4, 0.1, 2.0], "r²SCAN+rVV10": [0.12, 1.67, -3.8, -1.0, 1.0], "optB88-vdW": [0.2, 1.66, -3.7, -0.9, 1.1], "RPBE": [0.36, 1.77, -4.8, -1.8, 0.3], "bonds_at_the_saddle": "C–H 1.71 Å", "log10_prefactor": 13.8}, {"step": "CO* → CO(g)", "times": "4", "rev-vdW-DF2": [1.41, 1.41, 1.3, 3.7, 5.4], "r²SCAN+rVV10": [1.46, 1.46, 0.8, 3.3, 5.1], "optB88-vdW": [1.37, 1.37, 1.7, 4.1, 5.8], "RPBE": [1.02, 1.02, 5.4, 7.2, 8.4], "log10_prefactor": 16.2}, {"step": "2 H* → H2*", "times": "1/2", "note": "Its top is the highest of several saddles.", "rev-vdW-DF2": [0.68, 1.35, -0.7, 1.9, 3.7], "r²SCAN+rVV10": [0.78, 1.51, -2.5, 0.4, 2.5], "optB88-vdW": [0.68, 1.31, -0.3, 2.2, 4.0], "RPBE": [0.61, 0.1, 2.6, 4.3], "bonds_at_the_saddle": "H–H 0.77 Å", "log10_prefactor": 13.7}, {"step": "H2* → H2(g)", "times": "1/2", "rev-vdW-DF2": [0.23, 0.23, 13.0, 13.1, 13.1], "r²SCAN+rVV10": [0.3, 0.3, 12.4, 12.8, 13.1], "optB88-vdW": [0.16, 0.16, 13.0, 13.1, 13.1], "RPBE": [0.02, 0.02, 13.0, 13.1, 13.1], "log10_prefactor": 15.1}]}, {"dose": "SiHCl3", "sum": "2/7 Nb5Si3(s) + 2 SiHCl3(g) → 10/7 NbSi2(s) + 2 HCl(g) + 4 Cl*", "steps": [{"step": "SiHCl3(g) → SiHCl3*", "times": "2", "rev-vdW-DF2": [-0.4, 0.0, 4.8, 4.8, 4.7], "r²SCAN+rVV10": [-0.4, 0.0, 4.8, 4.8, 4.8], "optB88-vdW": [-0.5, 0.0, 4.8, 4.8, 4.8], "RPBE": [0.21, 0.21, -1.0, -0.3, 0.2]}, {"step": "SiHCl3* → SiCl3* + H*", "times": "2", "rev-vdW-DF2": [-0.94, 0.14, 10.8, 11.0, 11.1], "r²SCAN+rVV10": [-0.9, 0.14, 10.7, 10.9, 11.1], "optB88-vdW": [-0.79, 0.21, 10.0, 10.3, 10.6], "RPBE": [-0.47, 0.43, 7.7, 8.4, 8.9], "bonds_at_the_saddle": "Si–H 1.55 Å", "log10_prefactor": 12.2}, {"step": "SiCl3* → SiCl2* + Cl*", "times": "2", "rev-vdW-DF2": [-0.39, 0.12, 11.2, 11.4, 11.6], "r²SCAN+rVV10": [-0.5, 0.15, 10.9, 11.1, 11.3], "optB88-vdW": [-0.38, 0.15, 10.9, 11.1, 11.3], "RPBE": [-0.44, 0.2, 10.4, 10.8, 11.0], "bonds_at_the_saddle": "Cl–Si 2.42 Å", "log10_prefactor": 12.5}, {"step": "SiCl2* → SiCl* + Cl*", "times": "2", "rev-vdW-DF2": [-0.88, 0.21, 10.2, 10.6, 10.9], "r²SCAN+rVV10": [-0.96, 0.3, 9.2, 9.8, 10.2], "optB88-vdW": [-0.76, 0.31, 9.1, 9.7, 10.1], "RPBE": [-0.69, 0.27, 9.6, 10.1, 10.4], "bonds_at_the_saddle": "Si–Cl 2.34 Å", "log10_prefactor": 12.4}, {"step": "SiCl* → Cl* + Si*", "times": "2", "rev-vdW-DF2": [-0.1, 0.69, 5.3, 6.6, 7.5], "r²SCAN+rVV10": [-0.1, 0.89, 3.1, 4.8, 5.9], "optB88-vdW": [-0.16, 0.71, 5.1, 6.4, 7.3], "RPBE": [0.0, 0.83, 3.8, 5.3, 6.4], "bonds_at_the_saddle": "Si–Cl 2.62 Å", "log10_prefactor": 12.6}, {"step": "1/7 Nb5Si3(s) + Si* → 5/7 NbSi2(s)", "times": "2", "reaction_energy_eV": {"rev-vdW-DF2": -0.27, "r²SCAN+rVV10": -0.28, "optB88-vdW": -0.15, "RPBE": -0.23}}, {"step": "Cl* + H* → HCl*", "times": "2", "rev-vdW-DF2": [1.67, 1.72, -4.6, -1.4, 0.9], "r²SCAN+rVV10": [1.86, 1.88, -6.3, -2.8, -0.3], "optB88-vdW": [1.62, 1.7, -4.4, -1.2, 1.0], "RPBE": [1.36, 1.48, -2.0, 0.8, 2.7], "bonds_at_the_saddle": "Cl–H 1.36 Å", "log10_prefactor": 13.7}, {"step": "HCl* → HCl(g)", "times": "2", "rev-vdW-DF2": [0.23, 0.23, 11.8, 12.1, 12.3], "r²SCAN+rVV10": [0.23, 0.23, 11.9, 12.1, 12.3], "optB88-vdW": [0.27, 0.27, 11.4, 11.8, 12.0], "RPBE": [-0.02, 0.0, 13.0, 13.1, 13.1], "log10_prefactor": 14.1}]}, {"dose": "H2", "sum": "3/7 NbSi2(s) + Nb(cyclo[CCHCHCHCH])* + 10/3 H2(g) + 4 Cl* → 2/7 Nb5Si3(s) + 5/3 CH3CCH(g) + 4 HCl(g)", "steps": [{"step": "Nb(cyclo[CCHCHCHCH])* → Nb* + cyclo[CCHCHCHCH]*", "note": "Its top is the highest of several saddles.", "rev-vdW-DF2": [1.46, 2.76, -15.9, -10.8, -7.2], "r²SCAN+rVV10": [1.2, 2.89, -17.2, -11.9, -8.2], "optB88-vdW": [1.45, 2.73, -15.5, -10.5, -7.0], "RPBE": [1.72, 2.91, -17.4, -12.1, -8.3], "bonds_at_the_saddle": "Nb–C 3.70 Å", "log10_prefactor": 13.5}, {"step": "cyclo[CCHCHCHCH]* → cyclo[CCCHCHCH]* + H*", "rev-vdW-DF2": [-0.41, 1.01, 4.5, 6.0, 7.1], "r²SCAN+rVV10": [-0.51, 1.19, 2.6, 4.5, 5.8], "optB88-vdW": [-0.38, 1.08, 3.8, 5.5, 6.6], "RPBE": [-0.28, 1.09, 3.7, 5.3, 6.6], "bonds_at_the_saddle": "C–H 1.56 Å", "log10_prefactor": 15.0}, {"step": "cyclo[CCCHCHCH]* → CHCHCHCC*", "rev-vdW-DF2": [-0.07, 1.82, -4.8, -1.5, 0.8], "r²SCAN+rVV10": [0.08, 2.07, -7.4, -3.7, -1.0], "optB88-vdW": [-0.06, 1.74, -3.9, -0.8, 1.4], "RPBE": [0.18, 1.68, -3.2, -0.2, 1.9], "bonds_at_the_saddle": "C–C 2.32 Å", "log10_prefactor": 14.5}, {"step": "CHCHCHCC* → CHCC* + C2H2*", "rev-vdW-DF2": [0.37, 1.68, -3.7, -0.7, 1.5], "r²SCAN+rVV10": [0.25, 1.77, -4.7, -1.5, 0.8], "optB88-vdW": [0.29, 1.68, -3.8, -0.7, 1.4], "RPBE": [0.23, 1.63, -3.1, -0.2, 1.9], "bonds_at_the_saddle": "C–C 2.24 Å", "log10_prefactor": 14.1}, {"step": "H2(g) → H2*", "times": "10/3", "rev-vdW-DF2": [-0.23, 0.0, 5.5, 5.3, 5.2], "r²SCAN+rVV10": [-0.3, 0.0, 5.8, 5.7, 5.7], "optB88-vdW": [-0.16, 0.0, 4.9, 4.8, 4.7], "RPBE": [-0.02, 0.0, 3.3, 3.5, 3.6]}, {"step": "C2H2* → 2 CH*", "times": "1/3", "rev-vdW-DF2": [-0.37, 0.76, 5.8, 7.1, 8.1], "r²SCAN+rVV10": [-0.37, 0.94, 3.9, 5.5, 6.7], "optB88-vdW": [-0.4, 0.82, 5.2, 6.7, 7.7], "RPBE": [-0.22, 0.94, 4.0, 5.6, 6.8], "bonds_at_the_saddle": "C–C 1.82 Å", "log10_prefactor": 13.9}, {"step": "C2H2* → CHC* + H*", "times": "2/3", "rev-vdW-DF2": [-0.17, 0.88, 5.1, 6.5, 7.5], "r²SCAN+rVV10": [-0.12, 1.09, 2.9, 4.7, 5.9], "optB88-vdW": [-0.15, 0.97, 4.1, 5.7, 6.8], "RPBE": [0.01, 1.08, 3.0, 4.8, 6.0], "bonds_at_the_saddle": "C–H 1.50 Å", "log10_prefactor": 14.2}, {"step": "CHC* → C2* + H*", "times": "2/3", "rev-vdW-DF2": [0.69, 1.63, -2.4, 0.4, 2.3], "r²SCAN+rVV10": [0.72, 1.78, -3.9, -0.9, 1.2], "optB88-vdW": [0.74, 1.67, -2.8, 0.0, 2.0], "RPBE": [0.78, 1.72, -3.3, -0.4, 1.7], "bonds_at_the_saddle": "C–H 1.58 Å", "log10_prefactor": 14.7}, {"step": "C2* + CH* → CHCC*", "times": "2/3", "rev-vdW-DF2": [-0.43, 0.94, 2.9, 4.6, 5.8], "r²SCAN+rVV10": [-0.39, 1.03, 1.9, 3.8, 5.2], "optB88-vdW": [-0.46, 0.93, 3.0, 4.7, 5.9], "RPBE": [-0.4, 0.99, 2.3, 4.2, 5.5], "bonds_at_the_saddle": "C–C 2.00 Å", "log10_prefactor": 12.9}, {"step": "H2* → 2 H*", "times": "10/3", "note": "Its top is the highest of several saddles.", "rev-vdW-DF2": [-0.68, 0.67, 6.6, 7.8, 8.7], "r²SCAN+rVV10": [-0.78, 0.73, 6.0, 7.3, 8.3], "optB88-vdW": [-0.68, 0.63, 7.0, 8.2, 9.1], "RPBE": [-0.61, 0.65, 6.8, 8.0, 8.9], "bonds_at_the_saddle": "H–H 0.77 Å", "log10_prefactor": 13.7}, {"step": "CHCC* + H* → CH2CC*", "times": "5/3", "rev-vdW-DF2": [0.15, 0.98, 2.0, 3.8, 5.1], "r²SCAN+rVV10": [0.19, 1.12, 0.5, 2.5, 4.0], "optB88-vdW": [0.2, 1.08, 1.0, 3.0, 4.3], "RPBE": [0.13, 0.99, 1.9, 3.7, 5.0], "bonds_at_the_saddle": "C–H 1.66 Å", "log10_prefactor": 12.4}, {"step": "CH2CC* + H* → CH3CC*", "times": "5/3", "rev-vdW-DF2": [-0.23, 0.95, 3.5, 5.3, 6.5], "r²SCAN+rVV10": [-0.21, 1.01, 2.8, 4.7, 6.0], "optB88-vdW": [-0.32, 0.93, 3.7, 5.4, 6.6], "RPBE": [-0.52, 0.84, 4.7, 6.2, 7.3], "bonds_at_the_saddle": "C–H 1.68 Å", "log10_prefactor": 13.6}, {"step": "CH3CC* + H* → CH3CCH*", "times": "5/3", "rev-vdW-DF2": [0.16, 0.0, 2.3, 3.9], "r²SCAN+rVV10": [0.11, 1.43, -1.6, 1.0, 2.8], "optB88-vdW": [0.14, 1.37, -1.0, 1.5, 3.2], "RPBE": [-0.04, 1.33, -0.6, 1.8, 3.5], "bonds_at_the_saddle": "C–H 1.48 Å", "log10_prefactor": 13.5}, {"step": "CH3CCH* → CH3CCH(g)", "times": "5/3", "rev-vdW-DF2": [2.55, 2.55, -8.7, -4.1, -0.9], "r²SCAN+rVV10": [2.81, 2.81, -11.5, -6.5, -2.9], "optB88-vdW": [2.5, 2.5, -8.2, -3.7, -0.6], "RPBE": [1.76, 1.76, -0.3, 2.8, 5.0], "log10_prefactor": 18.3}, {"step": "Cl* + H* → HCl*", "times": "4", "values": "as above"}, {"step": "HCl* → HCl(g)", "times": "4", "values": "as above"}, {"step": "Nb* → Nb(s)", "reaction_energy_eV": {"rev-vdW-DF2": -0.3, "r²SCAN+rVV10": 0.05, "optB88-vdW": -0.34, "RPBE": -0.16}}, {"step": "5/7 NbSi2(s) → 1/7 Nb5Si3(s) + Si*", "times": "3/5", "reaction_energy_eV": {"rev-vdW-DF2": 0.27, "r²SCAN+rVV10": 0.28, "optB88-vdW": 0.15, "RPBE": 0.23}}, {"step": "5/3 Nb(s) + Si* → 1/3 Nb5Si3(s)", "times": "3/5", "reaction_energy_eV": {"rev-vdW-DF2": -1.65, "r²SCAN+rVV10": -1.94, "optB88-vdW": -1.52, "RPBE": -1.67}}]}]}, "competing_reactions": {"fastest_steps_of_each_reactant_and_ligand": {"NbCp(CO)4*": [{"step": "NbCp(CO)4* → NbCp(CO)3* + CO*", "values": "as above"}, {"step": "NbCp(CO)4* → NbCp(CO)4(g)", "rev-vdW-DF2": [1.59, 1.59, 3.0, 5.9, 7.9], "r²SCAN+rVV10": [1.74, 1.74, 1.4, 4.6, 6.8], "optB88-vdW": [1.5, 1.5, 4.0, 6.7, 8.6], "RPBE": [-0.58, 0.0, 13.0, 13.1, 13.1], "log10_prefactor": 19.9}, {"step": "NbCp(CO)4* → Nb(cyclo[CCHCHCHCH])(CO)4* + H*", "note": "Its top isn't a converged saddle, but is held where a learned potential's was.", "rev-vdW-DF2": [-0.29, 0.8, 4.7, 5.9, 6.7], "r²SCAN+rVV10": [-0.35, 0.93, 3.4, 4.8, 5.8], "optB88-vdW": [-0.32, 0.9, 3.6, 5.0, 6.0], "RPBE": [0.15, 1.2, 0.5, 2.4, 3.8], "log10_prefactor": 13.0}], "SiHCl3*": [{"step": "SiHCl3* → SiHCl3(g)", "rev-vdW-DF2": [0.4, 0.4, 12.3, 12.8, 13.1], "r²SCAN+rVV10": [0.4, 0.4, 12.3, 12.8, 13.1], "optB88-vdW": [0.5, 0.5, 11.2, 11.9, 12.4], "RPBE": [-0.21, 0.0, 13.0, 13.1, 13.1], "log10_prefactor": 16.3}, {"step": "SiHCl3* → SiHCl2* + Cl*", "note": "Its top isn't a converged saddle, but is held where a learned potential's was.", "rev-vdW-DF2": [-1.12, 0.05, 11.6, 11.7, 11.7], "r²SCAN+rVV10": [-1.18, 0.03, 11.9, 11.9, 11.9], "optB88-vdW": [-0.98, 0.14, 10.7, 10.9, 11.1], "RPBE": [-0.65, 0.27, 9.3, 9.7, 10.1], "log10_prefactor": 12.1}, {"step": "SiHCl3* → SiCl3* + H*", "values": "as above"}], "H2*": [{"step": "H2* → H2(g)", "values": "as above"}, {"step": "H2* → 2 H*", "values": "as above"}], "(Cp)*": [{"step": "(Cp)* → cyclo[CCHCHCHCH]* + H*", "rev-vdW-DF2": [-0.51, 0.97, 4.5, 6.1, 7.2], "r²SCAN+rVV10": [-0.63, 1.01, 4.1, 5.7, 6.9], "optB88-vdW": [-0.46, 0.99, 4.3, 5.9, 7.1], "RPBE": [-0.25, 0.86, 5.7, 7.1, 8.1], "bonds_at_the_saddle": "C–H 1.53 Å", "log10_prefactor": 14.6}, {"step": "(Cp)* → CHCHCHCHCH*", "rev-vdW-DF2": [-0.32, 1.23, 0.1, 2.3, 3.8], "r²SCAN+rVV10": [-0.26, -0.3, 1.9, 3.5], "optB88-vdW": [-0.27, 1.32, -0.9, 1.5, 3.1], "RPBE": [0.07, 1.54, -3.2, -0.4, 1.5], "bonds_at_the_saddle": "C–C 2.03 Å", "log10_prefactor": 13.1}], "CO*": [{"step": "CO* → CO(g)", "values": "as above"}, {"step": "CO* → C* + O*", "rev-vdW-DF2": [-1.03, 1.04, 1.1, 2.9, 4.2], "r²SCAN+rVV10": [-1.07, 1.14, 0.1, 2.1, 3.5], "optB88-vdW": [-1.15, 1.02, 1.3, 3.1, 4.4], "RPBE": [-0.53, 1.43, -3.0, -0.5, 1.3], "bonds_at_the_saddle": "C–O 1.76 Å", "log10_prefactor": 12.1}]}, "the_precursor_alone": {"about": "One dose and purge of the precursor on the clean face at 400 °C, in rev-vdW-DF2's simulation.", "gases_given_off_less_taken_up_per_nm2": {"CO(g)": 10, "NbCp(CO)4(g)": -2.6, "H2(g)": 1.3}, "left_on_each_nm2": {"Nb(cyclo[CCHCHCHCH])*": 2.6, "Si*": 2.0, "O*": 0.053}, "one_of_its_routes": "NbCp(CO)4(g) → Nb(cyclo[CCHCHCHCH])* + 4 CO(g) + 1/2 H2(g)", "steps": [{"step": "NbCp(CO)4(g) → NbCp(CO)4*", "values": "as above"}, {"step": "NbCp(CO)4* → NbCp(CO)3* + CO*", "values": "as above"}, {"step": "NbCp(CO)3* → NbCp(CO)2* + CO*", "values": "as above"}, {"step": "NbCp(CO)2* → NbCp(CO)* + CO*", "values": "as above"}, {"step": "NbCp(CO)* → Nb(Cp)* + CO*", "values": "as above"}, {"step": "Nb(Cp)* → Nb(cyclo[CCHCHCHCH])* + H*", "values": "as above"}, {"step": "CO* → CO(g)", "times": "4", "values": "as above"}, {"step": "2 H* → H2*", "times": "1/2", "values": "as above"}, {"step": "H2* → H2(g)", "times": "1/2", "values": "as above"}]}, "by_thermodynamics": {"about": "Each reactant's most favourable overall reaction by itself or with the film, whatever its rate, among the calculated solids and this network's gases, by rev-vdW-DF2's free energy at 300 °C.", "NbCp(CO)4": {"reaction": "10/3 NbSi2(s) + NbCp(CO)4(g) → 2 SiO2(s) + 13/3 NbC(s) + 14/3 SiC(s) + 5/2 H2(g)", "electronic energy, and free energy at 200, 300 and 400 °C with each gas at 1 bar, in eV": {"rev-vdW-DF2": [-14.26, -14.57, -14.5, -14.44], "r²SCAN+rVV10": [-15.83, -16.14, -16.07, -16.01], "optB88-vdW": [-15.47, -15.78, -15.72, -15.66], "RPBE": [-9.49, -9.8, -9.73, -9.67]}, "agreement": "The functionals agree on the sign at 300 °C, where they differ by up to 6.34 eV, or 45% of its mean size."}, "SiHCl3": {"reaction": "SiHCl3(g) → 1/4 Si(s) + 3/4 SiCl4(g) + 1/2 H2(g)", "electronic energy, and free energy at 200, 300 and 400 °C with each gas at 1 bar, in eV": {"rev-vdW-DF2": [-0.01, -0.08, -0.09, -0.1], "r²SCAN+rVV10": [0.0, -0.07, -0.08, -0.09], "optB88-vdW": [0.0, -0.06, -0.07, -0.09], "RPBE": [0.08, 0.01, 0.0, -0.01]}, "agreement": "The functionals disagree on the sign at 300 °C, where they differ by up to 0.09 eV."}, "H2": "none"}, "decomposition_in_the_gas": {"method": "Single points in Gaussian bases in our DFT code, on PBE0-D3(BJ) structures, for the single steps that a search with the learned potential OrbMol-v2 found likeliest. Saddles have transition-state theory's rates, and bonds that break without one a ceiling, from rejoining at every collision. The rates are for 10 Pa of the vapour in 100 Pa of N2, and are forward ones alone, so less is lost where the products rejoin. Surfaces, chains and routes of several steps aren't counted, and can be far faster. Against 5 measured rates of silanes' and aluminium alkyls' eliminations at high pressure, the rates were off by a mean factor of 18.1 in ωB97M-V, 19.8 in PBE0-D3(BJ) and 86.0 in r²SCAN-D4. As free-energy barriers, in ωB97M-V, 8 differences between them of over 0.2 eV (0.68 on average) were 29% off, and 100% had the right sign. So ωB97M-V missed our pass mark (tenfold, with differences under 50% off and 85% right in sign). No transition metal's rate was checked, nor the slowing at low pressure. These rates aren't in the simulation.", "NbCp(CO)4": {"fastest_at_400_°C": "NbCp(CO)4 → NbCp(CO)3 + CO", "doubts": ["Some of these results are doubtful; see the notes after them."], "log10 of a ceiling on the calculated channels' forward rate per second at 200, 300 and 400 °C": {"ωB97M-V": [1.4, 4.4, 5.9], "PBE0-D3(BJ)": [-3.1, 0.7, 3.5], "r²SCAN-D4": [-4.2, -0.1, 2.7], "ωB97M(2)": [-2.1, 1.6, 4.2], "CCSD(T)": [-1.4, 2.2, 4.6]}, "notes_on_the_results": {"doubts": ["The fastest channel, NbCp(CO)4 → NbCp(CO)3 + CO, needs a change of spin, so its real rate may be lower by many powers of ten.", "ωB97M-V's energy of NbCp(CO)4 → NbCp(CO)3 + CO is 26 kJ/mol below CCSD(T)'s 198 (both electronic), so the main value is unsure."]}}, "SiHCl3": {"fastest_at_400_°C": "SiHCl3 → SiCl2 + HCl", "log10 of the calculated channels' forward rate per second at 200, 300 and 400 °C": {"ωB97M-V": [-18.0, -12.5, -8.6], "PBE0-D3(BJ)": [-16.2, -11.0, -7.4], "r²SCAN-D4": [-15.6, -10.5, -7.0], "ωB97M(2)": [-18.8, -13.1, -9.2], "CCSD(T)": [-18.4, -12.8, -8.9]}}, "H2": {"fastest_at_400_°C": "H2 → 2 H", "log10 of a ceiling on the calculated channels' forward rate per second at 200, 300 and 400 °C": {"ωB97M-V": [-39.8, -31.6, -25.8], "PBE0-D3(BJ)": [-38.0, -30.1, -24.5], "r²SCAN-D4": [-39.4, -31.3, -25.6], "ωB97M(2)": [-39.8, -31.6, -25.8], "CCSD(T)": [-40.2, -31.9, -26.1]}}}}, "simulated_growth": {"about": "Simulated every 25 °C. Growth is the metal's atoms a nm² in the last cycle, and counts from 0.15. It's unlimited, as in chemical vapour deposition, if it's over 30 or if a dose of the precursor by itself still deposits over a quarter as much after 200 to 1,900 s of it, on the shared steps, which lack any traps or routes that this cycle's add. That deposit may then still be changing, by tenfold or more. What one reactant deposits otherwise is named at about that share, and etching is a net loss of the metal. Such rates assume an endless supply of gas. Self-limited growth needn't be saturated, since the cycle may clear the residues that stop a reactant by itself. A window is where growth is self-limited, the metal's share of the deposit is within 9 at.% of the film's, the precursor doesn't go on depositing with its residues, and no foreign solid is named. One is named only if it's favoured at the end of every dose (in unlimited growth, of the precursor's), among the elements and the incomplete set of compounds, nearly all binary, that were calculated. The face also has to hold over one atom a nm² of each of its foreign elements, even if only in whole ligands, so a solid may be favoured within a window too. Of several, the one that gains most for each of its atoms is named, though another may be more stable. All four functionals put every checked deposition from a halide, a carbonyl or RuO4 too far uphill, by about half of its enthalpy's mean size, so a lack of growth, or etching, may be false even where they agree.", "doubt": "The precursor's carbon has no sink in the model's main runs, so any that stays shuts the face, and limits the growth by assumption. A lack of deposition by the precursor alone, or a window's upper end, is therefore no sign that it's stable. In the other limit, if its carbon can also become graphite with no barrier, which may be too easy, the precursor alone first goes on depositing at 650 °C in rev-vdW-DF2. Only bare C atoms and chains become graphite, so any other fragments can jam the face, and delay that by over 100 K. Near or below the simulated amounts of Nb(Cp)*, Cl* and Si*, DFT's layers rebuild the face or react, so their saturation is unsure, and a real face may go on reacting.", "rev-vdW-DF2": {"outcomes": {"50 °C": "no growth of NbSi2, with solid C favoured", "75 to 100 °C": "no growth of NbSi2, with solid SiC favoured", "125 to 325 °C": "no growth of NbSi2, with solid NbC favoured", "350 to 450 °C": "etching, with solid NbC favoured", "475 °C": "etching, with solid NbC favoured; a dose converts or removes nearly all of the main solid within reach, so the amounts may depend on that assumed depth", "500 to 650 °C": "etching, with solid C favoured; a dose converts or removes nearly all of the main solid within reach, so the amounts may depend on that assumed depth"}, "°C": [100, 150, 200, 250, 300, 350, 400], "Nb in a cycle": [0, 0, -0.0053, -0.02, -0.042, -0.26, -0.95], "Si in a cycle": [0, 0, -0.011, -0.04, -0.084, -0.51, -1.9], "Nb from the precursor alone, with no sink for its carbon": [0, 0, 0, 0, 0, 0, 0], "Nb from the precursor alone, if its residues can form solids, and its carbon graphite, with no barrier": [0, 0, 0, 0, 0, 0, 0], "C left in broken ligands by its first dose": [0, 0.0062, 0.33, 5.2, 12, 13, 13], "at_325_°C_where_the_cycles_give_no_growth": {"left_on_each_nm2": {"Cl*": 3.8, "Nb(cyclo[CCHCHCHCH])*": 2.6, "Si*": 0.14, "Nb(Cp)*": 0.099}}}, "r²SCAN+rVV10": {"outcomes": {"50 to 75 °C": "no growth of NbSi2, with solid C favoured", "100 to 125 °C": "no growth of NbSi2, with solid SiC favoured", "150 to 200 °C": "no growth of NbSi2, with solid NbC favoured", "225 to 250 °C": "no growth of NbSi2", "275 to 350 °C": "no growth of NbSi2, with solid SiC favoured", "375 to 400 °C": "no growth of NbSi2, with solid NbC favoured", "425 to 550 °C": "etching, with solid NbC favoured", "575 °C": "etching, with solid NbC favoured; a dose converts or removes nearly all of the main solid within reach, so the amounts may depend on that assumed depth", "600 to 650 °C": "etching, with solid C favoured; a dose converts or removes nearly all of the main solid within reach, so the amounts may depend on that assumed depth"}, "°C": [100, 150, 200, 250, 300, 350, 400], "Nb in a cycle": [0, 0, 0, -0.0097, -0.021, 0, -0.064], "Si in a cycle": [0, 0, 0, -0.019, -0.042, 0, -0.13], "Nb from the precursor alone, with no sink for its carbon": [0, 0, 0, 0, 0, 0, 0], "Nb from the precursor alone, if its residues can form solids, and its carbon graphite, with no barrier": [0, 0, 0, 0, 0, 0, 0], "C left in broken ligands by its first dose": [0, 0, 0.016, 0.53, 6.1, 12, 13], "at_400_°C_where_the_cycles_give_no_growth": {"left_on_each_nm2": {"Nb(cyclo[CCHCHCHCH])*": 2.6, "Cl*": 1.8, "Si*": 1.1}}}, "optB88-vdW": {"outcomes": {"50 °C": "no growth of NbSi2, with solid C favoured", "75 to 100 °C": "no growth of NbSi2, with solid SiC favoured", "125 to 275 °C": "no growth of NbSi2, with solid NbC favoured", "300 to 375 °C": "etching, with solid NbC favoured", "400 to 425 °C": "etching, with solid NbC favoured; a dose converts or removes nearly all of the main solid within reach, so the amounts may depend on that assumed depth", "450 to 650 °C": "etching, with solid C favoured; a dose converts or removes nearly all of the main solid within reach, so the amounts may depend on that assumed depth"}, "°C": [100, 150, 200, 250, 300, 350, 400], "Nb in a cycle": [0, 0, -0.0095, -0.052, -0.19, -0.82, -2.6], "Si in a cycle": [0, -0.0083, -0.021, -0.1, -0.39, -1.6, -5.3], "Nb from the precursor alone, with no sink for its carbon": [0, 0, 0, 0, 0, 0, 0], "Nb from the precursor alone, if its residues can form solids, and its carbon graphite, with no barrier": [0, 0, 0, 0, 0, 0, 0], "where_the_film_loses_almost_only_Si,_which_can't_last": "150 to 175 °C", "C left in broken ligands by its first dose": [0, 0, 0.02, 0.65, 7.2, 13, 13], "at_275_°C_where_the_cycles_give_no_growth": {"left_on_each_nm2": {"Cl*": 5.0, "Nb(Cp)*": 1.8, "Nb(cyclo[CCHCHCHCH])*": 0.86, "NbCl3*": 0.26}}}, "RPBE": {"outcomes": {"50 to 650 °C": "no growth of NbSi2"}, "°C": [100, 150, 200, 250, 300, 350, 400], "Nb in a cycle": [0, 0, 0, 0, 0, 0, 0], "Si in a cycle": [0, 0, 0, 0, 0.0065, 0.0057, 0], "Nb from the precursor alone, with no sink for its carbon": [0, 0, 0, 0, 0, 0, 0], "Nb from the precursor alone, if its residues can form solids, and its carbon graphite, with no barrier": [0, 0, 0, 0, 0, 0, 0], "still_changing_in_the_last_cycle": "350 to 375 and 550 to 625 °C", "where_the_film_loses_almost_only_Si,_which_can't_last": "450 to 525 °C", "C left in broken ligands by its first dose": [0, 0, 0, 0, 0, 0, 0], "at_400_°C_where_the_cycles_give_no_growth": {"left_on_each_nm2": {"Si*": 2.0}}}, "rev-vdW-DF2, if every adsorbate crowds every other": {"50 to 75 °C": "no growth of NbSi2, with solid C favoured", "100 to 175 °C": "no growth of NbSi2, with solid SiC favoured", "200 to 225 °C": "no growth of NbSi2, with solid C favoured", "250 to 575 °C": "no growth of NbSi2, with solid NbC favoured", "600 to 650 °C": "etching, with solid NbC favoured"}, "rev-vdW-DF2, if a metal atom can join or leave the film with one halogen, as at a kink": {"50 °C": "no growth of NbSi2, with solid C favoured", "75 to 100 °C": "no growth of NbSi2, with solid SiC favoured", "125 to 325 °C": "no growth of NbSi2, with solid NbC favoured", "350 to 450 °C": "etching, with solid NbC favoured", "475 °C": "etching, with solid NbC favoured; a dose converts or removes nearly all of the main solid within reach, so the amounts may depend on that assumed depth", "500 to 650 °C": "etching, with solid C favoured; a dose converts or removes nearly all of the main solid within reach, so the amounts may depend on that assumed depth"}}, "one_simulated_cycle": {"about": "Cycle 100 of rev-vdW-DF2's simulation at 400 °C, on each nm². Only the largest amounts are given.", "doses": [{"dose": "NbCp(CO)4", "gases_given_off_less_taken_up": {}, "left_after_its_purge": {"Nb(cyclo[CCHCHCHCH])*": 2.7, "Si*": 1.7, "Cl*": 0.44, "O*": 0.053}, "change_in_solids": {}}, {"dose": "SiHCl3", "gases_given_off_less_taken_up": {"SiCl2(g)": 21, "SiHCl3(g)": -19, "HCl(g)": 6.4, "H2(g)": 6.2, "NbCl4(g)": 0.79, "NbCl5(g)": 0.16, "SiH2Cl2(g)": 0.013}, "left_after_its_purge": {"Cl*": 4.9, "Nb(cyclo[CCHCHCHCH])*": 2.7, "O*": 0.053, "SiCl*": 0.052}, "change_in_solids": {"NbSi2(s)": 0.21, "Nb5Si3(s)": -0.21, "Nb3Si2(s)": -0.058}}, {"dose": "H2", "gases_given_off_less_taken_up": {"HCl(g)": 4.6, "H2(g)": -2.3}, "left_after_its_purge": {"Nb(cyclo[CCHCHCHCH])*": 2.7, "Si*": 1.6, "Cl*": 0.44, "O*": 0.053}, "change_in_solids": {"NbSi2(s)": -1.2, "Nb5Si3(s)": 0.21, "Nb3Si2(s)": 0.058}}]}, "simulated_window_up_to_400_°C": {"rev-vdW-DF2": "none", "r²SCAN+rVV10": "none", "optB88-vdW": "none", "RPBE": "none", "agreement": "No functional has one.", "rev-vdW-DF2, if every adsorbate crowds every other": "none", "rev-vdW-DF2, if a metal atom can join or leave the film with one halogen, as at a kink": "none"}}